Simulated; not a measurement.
{"formula": "ScAlCr2O6", "space_group": "R3", "property": "band gap", "method": {"name": "HSE06, without phonons or spin–orbit coupling", "program": "dft", "known_error": "In our tests on 44 magnetic insulators of 3d metals, HSE06 missed the measured gap, mostly an edge of absorption, by 0.7 eV on average, and was usually too wide."}, "notes": ["The least direct gap is taken within one spin.", "HSE06's band edges were sought on its k-mesh, at points where the ground state's bands lie at or near their edges, and where its own levels pointed to a narrower gap. So a place that symmetry doesn't fix is usually taken from those bands, and is only rough.", "Excitations within a partly filled d shell can absorb light far below this gap.", "Coordinates of k are in the reciprocal axes of the conventional cell.", "The remaining notes are on the crystal's structure and ground state.", "r²SCAN+U can choose the wrong magnetic order, or give one to a crystal that really has none."], "structure": {"cell": {"a": 5.021, "c": 13.595}, "sites": [["Sc", "3a", 0, 0, 0], ["Al", "3a", 0, 0, 0.4916], ["Cr", "3a", 0, 0, 0.2907], ["Cr", "3a", 0, 0, 0.795], ["O", "9b", 0.0152, 0.7173, 0.3938], ["O", "9b", 0.023, 0.3464, 0.5542]], "relaxed_in": "r²SCAN+U (U = 1 eV on Cr)", "starting_structure": "a calculated one from the Alexandria database"}, "values": {"band_gap_eV": 4.42, "gap_type": "indirect, but nearly direct", "valence_top_at": "near k = (0.39, 0.27, 0)", "conduction_bottom_at": "zone-boundary point k = (0, 0.5, 1)", "least_direct_gap_eV": 4.44, "least_direct_gap_at": "zone-boundary point k = (0, 0.5, 1)", "sizes_of_the_largest_moments_within_atomic_spheres_μB": {"Cr": 2.48}}, "ground_state": {"method": "r²SCAN+U", "program": "dft", "energy_above_hull_meV_per_atom": 45, "band_gap_eV": 2.92, "magnetic_order": "ferromagnetic"}, "notes_on_the_results": {"notes": ["Both edges belong to the majority spin."]}, "run_times": {"this_property": ["HSE06 single point with band energies (10 atoms, 4×4×4 k-mesh, bands at 3 k-points, spin-polarised): 22 s on 16 vCPUs (AMD EPYC)."]}}